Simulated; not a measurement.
{"formula": "MnNiAu", "space_group": "Cmcm", "property": "electric field gradients and quadrupole couplings", "method": {"name": "r²SCAN", "program": "our DFT code", "known_error": "These runs use our DFT code's usual PAW data, as the ground state did."}, "notes": ["The gradients are for atoms at rest. Vzz is the tensor's principal value of largest size. A coupling is the size of eQVzz/h, for the isotope's tabulated quadrupole moment Q (Stone, IAEA, INDC(NDS)-0833, 2021).", "Spin–orbit coupling is left out, which can move the gradients at and beside Au. In our tests it moved some heavy elements' by next to nothing, and Bi's in Bi₂Se₃ by over half.", "The gradients are those of the magnetic state, whose order, uneven filling of the orbitals or slight distortion can give a site a gradient or an asymmetry that the structure's symmetry forbids. Where it makes a site's atoms differ, the largest is given. An NQR line leaves out the hyperfine field of that order, which would split it.", "The remaining notes are on the crystal's structure and ground state.", "r²SCAN can give a metal moments that are too large, or that the real one lacks, and can choose the wrong order.", "r²SCAN's large moments on Mn made several metals' volumes over 5% too large in our tests."], "caution": "Some of these results are doubtful; see the notes after them.", "structure": {"cell": {"a": 3.82, "b": 11.363, "c": 3.907}, "sites": [["Mn", "4c", 0, 0.1013, 0.25], ["Ni", "4c", 0, 0.7486, 0.25], ["Au", "4c", 0, 0.4094, 0.25]], "relaxed_in": "r²SCAN", "starting_structure": "a calculated one from the Alexandria database"}, "values": {"sites": {"Mn": {"Vzz_1e21_V_per_m2": -0.89, "asymmetry": 0.69, "isotope": "55Mn", "quadrupole_coupling_size_MHz": 7.07, "highest_NQR_line_MHz": 1.97}, "Ni": {"Vzz_1e21_V_per_m2": -1.46, "asymmetry": 0.07, "isotope": "61Ni", "quadrupole_coupling_size_MHz": 5.73, "highest_NQR_line_MHz": 2.87}, "Au": {"Vzz_1e21_V_per_m2": 5.96, "asymmetry": 0.86, "Vzz_axis": "along a", "isotope": "197Au", "quadrupole_coupling_size_MHz": 78.9, "highest_NQR_line_MHz": 44.0}}}, "ground_state": {"method": "r²SCAN", "program": "our DFT code", "energy_above_hull_meV_per_atom": 68, "magnetic_order": "antiferromagnetic"}, "notes_on_the_results": {"notes": ["By Löwdin's projections in our DFT code, Au's d orbitals hold 9.69 electrons, and dxy + dx²−y² − (dxz + dyz)/2 − dz² is 0.00, with z along the axis of Vzz. These counts move charge from anions to cations, so they compare only between sites with like neighbours, and to about 0.03 electron. A positive imbalance makes Vzz more positive, but uneven p orbitals, which aren't counted, often outweigh it.", "The gradient at Au is less sure than the known error says. Those of linear gold(I) were 11 to 38% too small, and those of square-planar gold(III) up to 1.9 mm/s off, most of all where the measured one is near zero.", "The gradient at Ni is less sure than the known error says. In our repeats of gradients over 0.3 × 10²¹ V/m² that passed our other checks, our DFT code's and VASP's sizes differed by over a quarter at 17 of 48 sites of Ni, against 4% of the sites of most other elements.", "At Mn and Ni, a coarser mesh of k-points may change the gradient by up to a quarter, or by 0.04 × 10²¹ V/m² where it is small.", "Where the asymmetry is near 1, Vzz's sign and axis say little."]}, "run_times": {"this_property": ["Our DFT code, r²SCAN single point with electric field gradients (12 atoms, 1,056 k-points, spin-polarised): 43 s on 16 vCPUs (Intel Xeon).", "Our DFT code, r²SCAN single point with electric field gradients on a coarser k-mesh as a check (12 atoms, 486 k-points, spin-polarised): 93 s on 4 vCPUs (Intel Xeon).", "Our DFT code, r²SCAN single point (12 atoms, 486 k-points, spin-polarised): 43 s on 16 vCPUs (AMD EPYC).", "Together these used 29 vCPU-minutes."]}}